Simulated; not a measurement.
{"formula": "GaAlP2", "space_group": "I-42d", "property": "point defect", "of": {"defect": "Mg on Ga's site"}, "method": {"name": "r²SCAN supercell at one k-point, searched from several starting structures in PBEsol, corrected for its size, and set against HSE06's band edges", "program": "VASP 6.6.1, with our DFT code for the band edges and the permittivity, and pydefect 0.10.1 for the correction", "known_error": "Twenty-four acceptors' levels were 0.26 eV from measured ones on average, and mostly too deep; formation energies were 0.5 eV off for Schottky and Frenkel pairs, nearly all in halides, and a like calculation of neutral oxygen vacancies was 0.8 eV off."}, "notes": ["Charges from +1 to −1 were calculated, in a supercell of 48 atoms whose images lie 10.2 Å apart. There, at one mean-value k-point, away from Γ, VASP relaxed ten defect structures with PBEsol, and then, with r²SCAN, the best at each charge that the defect held. A relaxation stops, often at its first step in the second functional, once it is predicted to gain under 4 meV more in the first or 8 meV in the second, and that gain is counted. One that runs out of steps may have up to 50 meV left. The size correction (after Kumagai and Oba) uses a static permittivity of 10.4.", "Only the nearest neighbours are listed, so longer bonds may be left out.", "The remaining notes are on the crystal's structure and ground state.", "The gap in r²SCAN is typically 20 to 30% too narrow, by our tests."], "caution": "Some of these results are doubtful; see the notes after them.", "structure": {"cell": {"a": 5.465, "c": 10.935}, "sites": [["Ga", "4a", 0, 0, 0], ["Al", "4b", 0, 0, 0.5], ["P", "8d", 0.2496, 0.25, 0.125]], "relaxed_in": "r²SCAN", "starting_structure": "a calculated one from the Alexandria database"}, "values": {"host_band_gap_eV": 2.28, "stable_charges": [0, -1], "transition_levels": [{"charges": "0/-1", "above_valence_band_eV": 0.08, "below_conduction_band_eV": 2.2, "kind": "shallow acceptor"}], "formation_energy_with_fermi_level_at_valence_band_top_eV": {"0": 1.62, "-1": 1.71}, "formation_energy_with_fermi_level_in_mid_gap_eV": 0.56, "growth_for_these_energies": {"favours_the_defect": "most", "chemical_potentials_from_elements_at_0_K_eV": {"Mg": -1.25, "Ga": -0.86}, "in_equilibrium_with": ["solid GaP from the Materials Project", "solid Mg₃P₂ from the Materials Project", "solid MgP₄ from the Materials Project"]}}, "ground_state": {"method": "r²SCAN", "program": "our DFT code", "energy_above_hull_meV_per_atom": 4, "magnetic_order": "none"}, "notes_on_the_results": {"notes": ["Aligned by the mean electrostatic potential, HSE06's valence-band top lies 0.29 eV below r²SCAN's, and its conduction-band bottom 0.08 eV above r²SCAN's, whose gap is 1.92 eV with the supercell's settings. Unless it is said below, a deep level stays put while those edges move, so its depth changes by that edge's shift.", "The level (0/−1) is shallow: no deeper state of its hole was found by a search that began in PBEsol, and a hydrogen-like model with a calculated band mass of 0.66 free-electron masses binds it by roughly 0.083 eV.", "At a charge of −1, it has 4 P at 2.46 Å, where Ga had 4 P at 2.37 Å.", "These energies put the crystal 4 meV per atom above its competing phases of other formulas, which is within the functional's error, so it is taken as level with them, which narrows the chemical potentials' range or fixes them.", "With the Fermi level at the valence-band top, the formation energy is 2.75 eV at a charge of +1. By these runs that charge is never stable, and in a larger cell the defect may not keep it.", "With the Fermi level less than 0.58 eV below the conduction-band bottom its energy is below zero, so it would form until it had pushed the Fermi level back.", "Another form of this crystal is 1 meV per atom lower, so this one may be unstable to a distortion that this supercell can't hold."]}, "run_times": {"this_property": ["Our DFT code, r²SCAN single point (8 atoms, 75 k-points): 6 s on 4 vCPUs (AMD EPYC).", "Our DFT code, HSE06 single point with band energies (8 atoms, 75 k-points, bands at 3 k-points): 28 s on 16 vCPUs (AMD EPYC).", "Our DFT code, r²SCAN single point with band energies (8 atoms, 147 k-points, bands at 4 k-points): 9 s on 4 vCPUs (AMD EPYC).", "Our DFT code, r²SCAN DFPT Γ-point phonons, permittivity and Born charges with their ground state (8 atoms, 5×5×5 k-mesh, further k-points of its own for the field's response): 27 s on 16 vCPUs (AMD EPYC).", "pydefect, finite-size charge corrections, 9 runs: 2 to 3 s each on 4 vCPUs (AMD EPYC), summing to 19 s.", "Its runs, timed or not, include those on the perfect crystal, and any on an element, but not those behind its hull of competing phases."]}}